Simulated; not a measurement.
{"formula": "Sr2ZnGeSi2", "space_group": "P6_3/mmc", "property": "relaxed structure and formation energy", "method": {"name": "r²SCAN", "program": "dft", "known_error": "On alloys and other crystals with few anions or none in our tests, it missed measured formation enthalpies by 0.05 eV per atom and volumes by 1.5% on average. Its competing phases and elements may have used any of our builds. Put on one zero, their energies agreed within 0.13 meV per atom in nine of ten, but about one magnetic run in fifty ended in another state."}, "notes": ["A learned potential took the relaxation's first steps, and DFT finished it. No distortion of lower symmetry was looked for, except any that an order of spins or orbitals brings, so the crystal may be unstable against one.", "The hull is built from a list of measured and predicted phases of these elements, in the same method. Most of those were relaxed by a learned potential and then loosely by DFT, which in a few left the potential's cell as it was.", "The states at the Fermi level are averaged over about 0.1 eV.", "Our list of phases has no other structure of this formula, so none was compared."], "values": {"formation_energy_eV_per_atom": -0.497, "energy_above_hull_meV_per_atom": 43, "cohesive_energy_eV_per_atom": 3.54, "band_gap_eV": 0.0, "states_at_fermi_level_per_eV_per_atom": 0.33, "unenhanced_sommerfeld_coefficient_mJ_per_K2_per_mol_of_atoms": 0.78, "density_g_per_cm3": 4.3, "volume_Å3_per_atom": 23.79, "magnetic_order": "none", "dimensions_of_bonding": 3, "is_polar": false, "nearest_neighbours_Å": {"Zn–Ge": 2.41, "Si–Si": 2.49, "Sr–Si": 3.2}, "neighbours": {"Sr": "6 Si (3 at 3.20 and 3 at 3.64 Å), 3 Zn at 3.34 Å and 3 Ge at 3.34 Å", "Zn": "3 Ge at 2.41 Å and 6 Sr at 3.34 Å", "Ge": "3 Zn at 2.41 Å and 6 Sr at 3.34 Å", "Si": "3 Si at 2.49 Å and 6 Sr (3 at 3.20 and 3 at 3.64 Å)"}, "lowest_mixture_of_other_formulas": [{"formula": "Sr2ZnSi3", "space_group": "Fmmm", "share_of_atoms": 0.667, "formation_energy_eV_per_atom": -0.507, "structure_is_from": "Alexandria"}, {"formula": "Sr3Zn2Ge4", "space_group": "C2/m", "share_of_atoms": 0.25, "formation_energy_eV_per_atom": -0.615, "structure_is_from": "Alexandria"}, {"formula": "SrGe2", "space_group": "P-3m1", "share_of_atoms": 0.083, "formation_energy_eV_per_atom": -0.572, "structure_is_from": "the Materials Project"}], "energy_above_that_mixture_meV_per_atom": 43}, "structure": {"cell": {"a": 4.181, "c": 18.853}, "sites": [["Sr", "4e", 0, 0, 0.1276], ["Zn", "2c", "1/3", "2/3", 0.25], ["Ge", "2d", "1/3", "2/3", 0.75], ["Si", "4f", "1/3", "2/3", 0.0165]], "relaxed_in": "r²SCAN", "before_relaxation": {"source": "a calculated one, made by putting other elements into a structure from the Materials Project or the Crystallography Open Database and relaxing it with the learned potential PET-OMat", "space_group": "P6_3/mmc", "cell": {"a": 4.254, "c": 18.426}, "sites": [["Sr", "4e", 0, 0, 0.1248], ["Zn", "2c", "1/3", "2/3", 0.25], ["Ge", "2d", "1/3", "2/3", 0.75], ["Si", "4f", "1/3", "2/3", 0.0082]]}}, "notes_on_the_results": {"notes": ["The formation energy is relative to fcc Sr (ferromagnetic in r²SCAN, unlike the real metal; the moments lower that metal by about 8 meV per Sr atom), hcp Zn, diamond Ge and diamond Si.", "No moments survive from a start with parallel spins."]}, "run_times": {"relaxation_and_ground_state": ["The learned potential PET-MAD, first guess at the structure, which DFT may not use (12 atoms): 14 s on 4 vCPUs (AMD EPYC).", "r²SCAN single point, 4 runs (12 atoms): from 11 s (162 k-points, light settings) to 22 s (72 k-points, spin-polarised) on 4 vCPUs (AMD EPYC), summing to 70 s.", "r²SCAN relaxation (12 atoms, 162 k-points, 6 steps): 11 s on 16 vCPUs (AMD EPYC).", "r²SCAN single point with band energies (12 atoms, 300 k-points, bands at 96 k-points): 10 s on 16 vCPUs (AMD EPYC).", "Together these used 11 vCPU-minutes."]}}